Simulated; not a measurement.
{"formula": "Ti3VN4", "space_group": "Pm-3m", "property": "barrier to an atom's migration", "of": {"atom": "N", "mechanism": "vacancy", "path": "the easiest"}, "method": {"name": "r²SCAN in a supercell, on paths from nudged elastic bands in the learned potential PET-OMat", "program": "The DFT code, with UPET 0.3.1 and ASE 3.30 for the paths"}, "notes": ["The barrier is the least energy, above the lowest form of one isolated vacancy, at which the hops that were found join into an endless path. The energy to make the vacancy, its binding to other defects, and zero-point motion are left out.", "The supercell has 64 atoms and repeats every 8.4 Å, with the crystal's lattice held. The vacancy is neutral, since the crystal is a metal.", "The potential's own values and the size corrections come from structures that the learned potential PET-OMat relaxed and DFT didn't. The potential was trained on PBE.", "Each energy has its own size correction, for the strain between the defect and its periodic copies, which the potential finds in a cell of 256 atoms.", "PET-OMat takes no spins as input, and learned mostly from parallel ones.", "An element's sites are numbered in the order in which the structure lists them.", "Fixed settings of the search for hops, unless a run says otherwise: BFGS relaxes the defect's forms to 0.015 eV/Å or for 150 steps, whichever comes first. A band starts with 5 to 9 images between its ends, and has springs of 1 eV/Å² and the improved tangent. FIRE moves it to 0.3 eV/Å or for 25 steps, and then, with its top image climbing and looser limits for the others, to 0.04 eV/Å or for 80 steps. A band that passes a resting place is split there. A top image that hasn't settled is then moved on its own, by BFGS. A hop is given up if its ends relax to other places, if over 0.12 eV/Å is left on its top image, or if an atom jumps over 2.2 Å between images. In a larger cell BFGS relaxes each form and saddle to 0.01 eV/Å or for 110 steps, with a saddle kept from moving along its band. Any band still running 120 minutes into the search is stopped, and so is any relaxation at 180 minutes.", "Fixed settings of DFT's correction of a hop: it takes up to 10 quasi-Newton steps, which start from the potential's force constants and move no atom over 0.2 Å. They end once the next is predicted to change the energy by under 0.02 eV, or 0.06 after the last that is allowed, and that change is added. A saddle whose first forces reach 0.15 eV/Å (rms) is also tested by a step off it, if any step is left.", "The remaining notes are on the crystal's structure and ground state.", "r²SCAN can give a metal moments that are too large, or that the real one lacks, and can choose the wrong order."], "caution": "Some of these results are doubtful; see the notes after them.", "structure": {"cell": {"a": 4.22}, "sites": [["Ti", "3c", 0, 0.5, 0.5], ["V", "1a", 0, 0, 0], ["N", "1b", 0.5, 0.5, 0.5], ["N", "3d", 0.5, 0, 0]], "relaxed_in": "r²SCAN", "starting_structure": "an ordered model of a disordered alloy, made by putting other elements into a structure from the Materials Project or the Crystallography Open Database and relaxing it with the learned potential PET-OMat"}, "values": {"barrier_eV": 3.31, "path_crosses_the_crystal": "in all three directions", "hops_calculated_in_DFT": [{"between": "N2 and N2", "length_Å": 2.98, "direction": "along ⟨110⟩", "saddle_above_the_lowest_form_eV": 3.31}], "neighbours_of_the_moving_atom": {"at_the_limiting_saddle": "1 V at 1.78 Å and 3 Ti at 1.83 to 2.13 Å", "nearest_other_atom_there": "N at 2.43 Å", "nearest_V_there_had_they_not_moved": "1.50 Å", "nearest_V_when_it_is_on_its_lattice_site": "2 at 2.11 Å"}, "size_correction_in_the_barrier_eV": -0.12, "by_the_learned_potential_alone": {"barrier_eV": 2.56, "energies_along_the_limiting_hop_without_size_correction_eV": [0.0, 0.87, 2.24, 2.68, 2.25, 0.88, 0.0], "limiting_hop_bows_by_Å": 0.3}}, "ground_state": {"method": "r²SCAN", "program": "dft", "energy_above_hull_meV_per_atom": 1, "magnetic_order": "antiferromagnetic"}, "notes_on_the_results": {"notes": ["As the potential relaxes it, without DFT, the vacancy is lowest at N2. It is 0.64 eV higher at N1.", "The supercell's net moment is 0.0 μB with the vacancy at rest, and 0.3 at the saddle. Each was started from one pattern of spins, and other states of the spins or orbitals, which weren't searched, could shift the barrier.", "On the potential's vacancy and saddle, r²SCAN found forces of 0.20 eV/Å (rms). Relaxing them in r²SCAN moved atoms by up to 0.09 Å. That took 4 steps for the vacancy and 4 steps for the saddle.", "In the supercell the potential has 2.68 eV for the saddle that limits its own easiest path, and on the same structures, with no atom moved, a second potential, MACE-MPA-0, has 2.69 eV.", "The search follows a limited number of forms and hops, and can miss a lower path. Of 5 candidate hops, 1 was followed to a saddle."]}, "run_times": {"this_property": ["The learned potential PET-OMat, relaxations and nudged elastic bands for a vacancy's hops (63 atoms, at least 1 path, minima and saddles relaxed again with 255 atoms): 75 s on 16 vCPUs (Intel Xeon).", "The learned potential PET-OMat, finite-difference Hessian to precondition DFT's steps, 2 runs (63 atoms): 30 to 31 s each on 4 vCPUs (AMD EPYC).", "r²SCAN single point, 11 runs (63 atoms, 5×5×5 k-mesh, spin-polarised): 90 s to 4.8 min each on 16 vCPUs (AMD EPYC), summing to 32 min.", "Together these used 8.9 vCPU-hours."]}}